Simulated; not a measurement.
{"formula": "Sm7VO4Se8", "space_group": "Pbam", "property": "effective masses", "method": {"name": "r²SCAN without spin–orbit coupling or phonons, as the bare bands' conductivity masses, averaged over each edge's carriers at 300 K", "program": "Our DFT code and BoltzTraP2 26.3.1"}, "notes": ["A carrier's mass is the harmonic mean over directions.", "The distance to the next band is the least at one k-point, among the states within 0.1 eV of the edge.", "A density-of-states mass is that of one band with both spins which would hold as many carriers.", "Real 4f levels, which are left out, can lie within the gap, and then take the place of a band edge.", "The moments are held in their order, which a real crystal may have lost at 300 K. Another order, even of nearly the same energy, can halve or double a heavy mass.", "Values are capped at 50 mₑ. A heavier mass is only rough, and the interpolation's noise can make it far too light.", "Coordinates of k are in the reciprocal axes of the conventional cell.", "The remaining notes are on the crystal's structure and ground state.", "Sm is calculated as trivalent, with its 4f electrons held in the core, so their moment and levels are left out. Its PAW file is pslibrary's, regenerated with an added f projector that was set by agreement with VASP.", "Sm's empty 4f level may really lie below the conduction band, and narrow the gap.", "r²SCAN can choose the wrong magnetic order, or give one to a crystal that really has none."], "caution": "Some of these results are doubtful; see the notes after them.", "values": {"electron_mass_mₑ": 13, "electron_masses_by_direction_mₑ": {"along c": 5.0, "along a": "over 50", "along b": "over 50"}, "electron_density_of_states_mass_mₑ": 5.0, "effective_density_of_conduction_states_at_300_K_per_cm3": 2.8e+20, "conduction_bottom_at": "zone-boundary point k = (0, 0, 0.5)", "distance_to_the_next_conduction_band_of_its_spin_eV": 0.0, "distance_to_the_conduction_bottom_of_the_other_spin_eV": 0.5, "hole_mass_mₑ": 18, "hole_masses_by_direction_mₑ": {"along c": 8.1, "along b": 39, "along a": 46}, "hole_density_of_states_mass_mₑ": 7.9, "effective_density_of_valence_states_at_300_K_per_cm3": 5.6e+20, "valence_top_at": "zone-boundary point k = (0.5, 0.5, 0.5)", "distance_to_the_next_valence_band_of_its_spin_eV": 0.0, "distance_to_the_valence_top_of_the_other_spin_eV": 0.73}, "structure": {"cell": {"a": 14.25, "b": 15.582, "c": 3.973}, "sites": [["Sm", "2a", 0, 0, 0], ["Sm", "4g", 0.2099, 0.3816, 0], ["Sm", "4h", 0.0075, 0.3117, 0.5], ["Sm", "4h", 0.219, 0.1647, 0.5], ["V", "2c", 0, 0.5, 0], ["O", "4g", 0.0454, 0.3823, 0], ["O", "4h", 0.1725, 0.3122, 0.5], ["Se", "4g", 0.0689, 0.1725, 0], ["Se", "4g", 0.1565, 0.7354, 0], ["Se", "4h", 0.1189, 0.5321, 0.5], ["Se", "4h", 0.1454, 0.9717, 0.5]], "relaxed_in": "r²SCAN", "starting_structure": "a measured one from the Crystallography Open Database"}, "ground_state": {"method": "r²SCAN", "program": "our DFT code", "energy_above_hull_meV_per_atom": 0, "magnetic_order_without_4f_moments": "ferromagnetic", "kind_of_order_is_decided_in_this_method": false}, "notes_on_the_results": {"notes": ["Electrons, whose edge lies at the zone-boundary point k = (0, 0, 0.5): 4.98 mₑ along c, 83 along a and 91 along b, with a harmonic mean of 13.4. Their density-of-states mass, that of one band with both spins which would hold as many carriers as all their valleys do, is 4.98 mₑ. At the edge's own wavevector, the next band of its spin lies 0.02 eV higher. Among the states within 0.1 eV of the edge, that vertical distance falls to zero. The other spin's edge lies about 0.50 eV higher.", "The valence band comes within 0.02 eV of its top at the zone-boundary point k = (0, 0, 0.5) too.", "Two bands of one spin meet at the valence top, to within 5 meV.", "HSE06 puts the conduction bottom at Γ, so the electrons' masses may differ from these.", "HSE06 puts the valence top at Γ, so the holes' masses may differ from these.", "The gap of these bands, 0.66 eV, is well under HSE06's, 2.30, but HSE06 can overstate the gaps of such compounds, so either may be the nearer.", "The interpolation failed our checks on a uniform k-mesh of 99 points, so these masses are from one of 180, with any finer points near the band edges.", "The remaining notes are on the crystal's structure and ground state.", "The magnetic order is undecided, since the lowest states are too close to rank with confidence.", "Without a U, the gap in r²SCAN of a compound with moments on an open d shell can be several times too narrow."], "on_the_method": {"known_error": "We have no test on magnets or on bands as narrow as its electrons' and holes', whose masses depend strongly on the functional, and whose real carriers often hop as small polarons."}}, "run_times": {"this_property": ["Our DFT code, r²SCAN single point with band energies, 10 runs (40 atoms, 48 k-points, spin-polarised): from 72 s (bands at 1 k-point) to 9.6 min (bands at 320 k-points) on 16 vCPUs (AMD EPYC), summing to 50 min.", "BoltzTraP2, band interpolation and Boltzmann transport, 2 runs (40 atoms, 4 bands): 2 s (52 irreducible k-points) and 3 s (306 irreducible k-points) on 4 vCPUs (AMD EPYC).", "Together these used 13 vCPU-hours."]}}